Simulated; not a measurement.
{"formula": "CPONCl2", "space_group": "P2_1/c", "property": "band gap", "method": {"name": "HSE06, without phonons or spin–orbit coupling, but for the values that name the coupling", "program": "dft", "known_error": "In our tests on crystals of molecules or rare-gas atoms, HSE06's gap was 2 to 4.6 eV narrower than our G₀W₀'s and 3.8 narrower than one measured band gap, though 0.3 above one edge of absorption."}, "notes": ["HSE06's band edges were sought on its k-mesh, at points where the ground state's bands lie at or near their edges, and where its own levels pointed to a narrower gap. So a place that symmetry doesn't fix is usually taken from those bands, and is only rough.", "Coordinates of k are in the reciprocal axes of the conventional cell."], "structure": {"cell": {"a": 10.678, "b": 6.124, "c": 7.569, "beta": 103.55}, "sites": [["C", "4e", 0.0854, 0.1333, 0.377], ["P", "4e", 0.2871, 0.0892, 0.9406], ["O", "4e", 0.004, 0.5362, 0.2023], ["N", "4e", 0.1767, 0.2259, 0.4715], ["Cl", "4e", 0.2496, 0.6529, 0.6144], ["Cl", "4e", 0.4471, 0.234, 0.106]], "relaxed_in": "r²SCAN+rVV10", "starting_structure": "a calculated one from the Materials Cloud three-dimensional crystals database, as copied in the data set Massive Atomic Diversity"}, "values": {"band_gap_eV": 4.85, "gap_type": "indirect, but nearly direct", "valence_top_at": "Γ", "conduction_bottom_at": "near k = (0.25, 0.01, 0.09)", "least_direct_gap_eV": 4.87, "least_direct_gap_at": "near k = (0.22, 0, 0.08)", "band_gap_with_spin_orbit_eV": 4.85}, "ground_state": {"method": "r²SCAN+rVV10", "program": "dft", "energy_above_hull_meV_per_atom": 266, "band_gap_eV": 4.0, "magnetic_order": "none"}, "notes_on_the_results": {"notes": ["At their nearest, the two edges' k-points lie 0.19 Å⁻¹ apart.", "Spin–orbit coupling doesn't change the gap in r²SCAN on this structure, and so is taken not to change HSE06's."]}, "run_times": {"this_property": ["HSE06 single point with band energies (24 atoms, 12 k-points, bands at 8 k-points): 41 s on 16 vCPUs (Intel Xeon Platinum 8375C).", "r²SCAN single point, 2 runs (24 atoms): 12 s (24 k-points) and 15 s (80 k-points) on 4 vCPUs.", "r²SCAN single point with band energies, 2 runs (24 atoms, 24 k-points): 8 s (bands at 29 k-points) and 11 s (bands at 63 k-points) on 16 vCPUs.", "r²SCAN single point with band energies, 2 runs (24 atoms, 24 k-points): 17 s (bands at 10 k-points) and 34 s (bands at 37 k-points) on 4 vCPUs (Intel Xeon).", "r²SCAN+SOC single point with band energies (24 atoms, 24 k-points, with a search for the band edges over many further k-points): 24 s on 16 vCPUs (Intel Xeon).", "Together these used 28 vCPU-minutes.", "Of these, the runs added for a study of the band edges with spin–orbit coupling (methods run: r²SCAN, r²SCAN+SOC) used 17 vCPU-minutes.", "A calculation may also rest on runs that weren't added for it."]}}